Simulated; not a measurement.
{"formula": "MnHf3Se8", "space_group": "R-3m", "property": "orbital make-up of the electronic states", "method": {"name": "r²SCAN+rVV10, with Löwdin's projections of the states", "program": "our DFT code", "known_error": "In our tests on 61 crystals, our DFT code and VASP agreed within 0.05 eV on a centre and 1 point on a share nine times in ten, but another choice of orbitals often changes a share by 10 to 60% of itself, and typically moves a centre by 0.1 eV, or by 0.3 for an early metal's d and 0.7 for a metal's p."}, "notes": ["Our DFT code projects the states on free atoms' orbitals, made orthogonal by Löwdin's method, and our own script averages over energy, so counts and shares are approximate.", "A shell's centre is the mean energy of the middle 80% of its filled states, over all its element's atoms, and its marks are the means around their 10% and 90% points. Its count includes its share of the bonds, so a formally empty shell has one too.", "Energies are from the Fermi level, and states are counted down to −12 eV, or −17 for Hf 5d and Se 4p. A shell may have gaps between its marks, so its centre is a mean and needn't be a level. Weight in a distant band can pull a mark far out, and the centre too.", "Densities of states are of both spins, and are converged to about 5%, except beside narrow peaks and in dips. Those at the Fermi level are averaged over about 0.1 eV, so beside a steep edge they take in its tail.", "The rest of the states lies in shells that aren't named, such as most elements' outer s, or in no orbital, as between the atoms. Most metals' empty p shells aren't projected on, so their neighbours' counts and shares take in part of that weight.", "These states are calculated without spin–orbit coupling, which would split Hf 5d and Se 4p.", "The remaining notes are on the crystal's structure and ground state.", "Without a U, r²SCAN+rVV10 can turn an insulating sulfide or selenide with moments into a metal, as r²SCAN did GaV₄S₈ in our tests, though most such metals had no gap in HSE06 either.", "r²SCAN+rVV10 can give a metal moments that are too large, or that the real one lacks, and can choose the wrong order."], "structure": {"cell": {"a": 7.388, "c": 18.908}, "sites": [["Mn", "3a", 0, 0, 0], ["Hf", "9e", 0.5, 0, 0], ["Se", "6c", 0, 0, 0.25], ["Se", "18h", 0.1597, 0.8403, 0.081]], "relaxed_in": "r²SCAN+rVV10", "starting_structure": "a calculated one from the Alexandria database"}, "values": {"filled_shells": {"Mn 3d": {"electrons_per_atom": 5.3, "centre_eV": -3.46, "lower_mark_eV": -4.6, "upper_mark_eV": -2.0}, "Hf 5d": {"electrons_per_atom": 2.7, "centre_eV": null, "lower_mark_eV": null, "upper_mark_eV": -1.6}, "Se 4p": {"electrons_per_atom": 4.5, "centre_eV": -2.6, "lower_mark_eV": -4.4, "upper_mark_eV": -0.9}}, "states_at_the_fermi_level_per_eV_per_atom": 0.16, "mean_states_per_eV_per_atom_in_ranges_from_the_fermi_level": {"−1.5 to 0 eV": 0.54, "−0.3 to 0 eV": 0.21, "0 to 0.3 eV": 0.14, "0 to 1.5 eV": 0.24}, "shares_at_the_fermi_level_percent": {"Se 4p": 81, "Mn 3d": 11, "Hf 5d": 6, "the rest": 3}, "states_at_the_fermi_level_per_eV_per_atom_of_its_element": {"Mn 3d": 0.2, "Hf 5d": 0.037, "Se 4p": 0.19}}, "ground_state": {"method": "r²SCAN+rVV10", "program": "our DFT code", "energy_above_hull_meV_per_atom": 50, "magnetic_order": "ferromagnetic"}, "notes_on_the_results": {"notes": ["Part of Hf 5d lies far down, among the s bands, which pull its lower mark down to −11.0 eV, and can pull its centre too, which comes out at −3.59 eV, so neither is given as a value.", "Within 1.5 eV of the Fermi level the density of states, per eV and atom and averaged over about 0.1 eV, is highest (0.96) at −1.30 eV. Within 1.5 eV of the Fermi level it is lowest (0.11) at +0.60 eV.", "The remaining notes are on the crystal's structure and ground state.", "The crystal's relaxation began in space group C2/m with 12 atoms in the primitive cell, and ended within 0.03 Å of the higher symmetry of space group R-3m."]}, "run_times": {"this_property": ["Our DFT code, r²SCAN+rVV10 single point with density of states (12 atoms, 7×7×7 k-mesh, 13×13×13 k-mesh for the density of states, spin-polarised): 2.1 min on 16 vCPUs (AMD EPYC)."]}}